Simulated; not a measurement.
{"formula": "CaAg(SeO3)2", "space_group": "C2/c", "property": "altermagnetism and spin splitting", "method": {"name": "r²SCAN", "program": "dft", "known_error": "Its classing of a given order agreed with a second analysis for all 137 antiferromagnets in our tests, so it is as sure as the calculated order and structure."}, "notes": ["These values belong to the calculated collinear order, which may well not be the real one, and another order would have others.", "The remaining notes are on the crystal's structure and ground state.", "r²SCAN can choose the wrong magnetic order, or give one to a crystal that really has none."], "caution": "The crystal's structure or ground state is in some doubt; see the notes after the results.", "structure": {"cell": {"a": 8.685, "b": 10.568, "c": 7.813, "beta": 123.03}, "sites": [["Ag", "4e", 0, 0.1061, 0.25], ["Ca", "4e", 0, 0.7414, 0.25], ["Se", "8f", 0.1954, 0.434, 0.2415], ["O", "8f", 0.0933, 0.121, 0.5649], ["O", "8f", 0.2036, 0.3611, 0.0553], ["O", "8f", 0.2282, 0.4115, 0.7028]], "relaxed_in": "r²SCAN", "starting_structure": "a calculated one from the Alexandria database"}, "values": {"is_altermagnet": false, "largest_spin_moment_within_a_sphere_μB": 0.44}, "ground_state": {"method": "r²SCAN", "program": "dft", "energy_above_hull_meV_per_atom": 66, "magnetic_order": "antiferromagnetic"}, "notes_on_the_results": {"notes": ["In the calculated order, spins are parallel out to 4.50 Å, and opposed in half of the Ag–Ag pairs at 4.99 Å and in half at 6.84 Å. The real crystal's pattern can be another.", "It isn't an altermagnet, since a translation takes one spin's atoms to the other's, which makes the two spins' bands the same at every k-point. None of the orders that were searched is one.", "The remaining notes are on the crystal's structure and ground state.", "Without a U, the gap in r²SCAN of a compound with moments on an open d shell can be several times too narrow."]}}